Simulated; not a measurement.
{"material": "amorphous SiO₂/largely crystalline HfO₂ with an oxide layer of 75% Ta and 25% Cs", "family": "dipole layers between amorphous silica and largely crystalline hafnia", "design": {"dopant": "Ta", "codopant": "Cs", "share": 25}, "added_cations_1e14_per_cm2": {"Cs": 1.81, "Ta": 5.44}, "method": "Learned potentials made this structure. NEP89 quenched the two films, and PET-MAD relaxed them, and then, with every mass set to 25 u, melted the middle of the stack at 5000 K, held it at 3200 K for 4.5 ps, cooled it to 1400 K in 9 ps and then to 100 K, and relaxed it. r²SCAN at 500 eV (PAW, Γ point, dipole correction) then relaxed it for up to 12 steps, towards 0.12 eV/Å. Atoms tagged 0 stayed where the potentials put them, and those tagged 2 moved as one body. The undoped stacks' and crystalline oxides' values were calculated beforehand in the DFT code, with the same PAW files. A threshold shift is the vacuum step of a blank, which is the same stack with a layer of HfO₂, less this stack's.", "check_against_measurements": "This method missed its check: for six elements, differences between mean shifts were 0.32 V off, where 0.25 was allowed and predicting no change gives 0.44. That supports a large change's direction, and not its size. The other quantities are unchecked. No measured shift was compared for Cs.", "limits": "There is no silicon channel, gate metal or fixed charge, and the layer was put at the interface by hand. The potentials have no explicit long-range electrostatics. PET-MAD's energies favour large dipoles more than r²SCAN's do, so it probably exaggerates differences between layers. The slab's free faces can set its gap. The melt's height is fixed by an assumed volume for each oxide, which the added thickness mostly repeats.", "note": "This is one small glass. Its step scatters from glass to glass by 0.6 to 1.2 V, depending on the layer, so only the mean of many is a prediction. A state's shares are as the DFT code divides it among the atoms, and another division would give other shares.", "zero_of_the_shifts": "The blank only adds HfO₂ to HfO₂, which should shift nothing, yet its vacuum step lies 0.26 ± 0.05 V from that of the stack with no layer, for an unknown cause. So the zero of these shifts is unsure by about that much, and those from the blank were mostly more negative than the measured ones.", "threshold_shift_of_all_cells_V": {"mean": -0.837, "standard_error": 0.093, "cells": 128, "mean_from_the_stack_with_no_layer": -0.572}, "r2SCAN": {"vacuum_step_hafnia_less_silica_eV": -0.018, "slab_gap_eV": 3.462, "highest_filled_state_shares": {"O": 0.95, "Si": 0.0, "Hf": 0.05, "Ta": 0.0, "Cs": 0.0}, "lowest_empty_state_shares": {"O": 0.32, "Si": 0.01, "Hf": 0.02, "Ta": 0.64, "Cs": 0.0}, "threshold_shift_V": -1.604, "largest_force_left_eV_per_angstrom": 0.142, "dopants": {"Cs": {"effective_coordination_number": 8.09, "oxygen_bond_angstrom": 3.212, "share_of_its_oxygens_on_Si": 0.6, "share_of_its_oxygens_on_Hf": 0.47}, "Ta": {"effective_coordination_number": 4.75, "oxygen_bond_angstrom": 1.922, "share_of_its_oxygens_on_Si": 0.18, "share_of_its_oxygens_on_Hf": 0.55}}, "Si_O_Si_bridges": 45, "oxygens_on_one_Si": 6, "O_O_bonds": 0}, "structure_from_the_learned_potentials": {"cell_angstrom": [10.5, 10.5, 30.0], "elements": "O Si O Si O O O Si Si Si Si O O O O O O O Si O O O O O O O O Si Si O O O Si Si Si Si O O O O O Si O Si Si O O Si O O O Si Si Si O O Si O O O O O O O O O O Si Si O O Si O O O O Hf O Hf O Hf O O O O O O O Hf O O O O Hf O Hf Hf Hf Hf Hf O O O O O O O O Hf Hf O O O O O O O O Hf Hf O O Hf O Hf O O Hf O Hf O Hf O O Hf O Hf O Hf Hf O Hf O O Ta O O O Cs O Ta O O Ta Ta O O Cs O O O O O O Ta Ta O O", "tags": "111000110111011110001100110111010010110011110001111000000001000001000001122112111111121221121221221122221211112111222112122222222112112122121122111111111111111111111111", "positions_angstrom": [[8.536, 6.426, 11.966], [3.294, 2.37, 12.141], [6.625, 2.411, 10.17], [8.991, 2.382, 6.451], [5.299, 9.043, 7.35], [9.316, 6.219, 5.365], [8.458, 0.38, 14.704], [9.842, 1.425, 11.414], [4.609, 7.704, 7.933], [1.121, 3.907, 11.087], [6.291, 2.756, 11.743], [1.804, 9.727, 10.001], [9.418, 9.768, 7.713], [0.189, 2.622, 10.756], [7.307, 5.179, 9.902], [5.154, 5.957, 13.877], [4.141, 5.294, 9.788], [3.86, 3.095, 8.239], [1.38, 1.75, 6.81], [6.755, 5.609, 5.358], [2.248, 3.575, 12.159], [4.648, 7.791, 9.54], [10.026, 8.776, 5.364], [5.055, 3.831, 6.099], [4.705, 3.028, 11.775], [8.733, 1.072, 10.238], [8.08, 2.36, 7.805], [4.513, 6.621, 10.653], [10.074, 6.389, 11.334], [0.506, 7.729, 11.68], [10.437, 7.407, 7.563], [7.057, 4.137, 12.183], [5.292, 5.45, 6.031], [2.692, 6.386, 6.382], [2.535, 0.634, 9.505], [8.342, 5.941, 8.991], [5.938, 6.549, 11.452], [9.812, 5.975, 9.768], [0.071, 2.704, 6.724], [8.96, 0.892, 5.747], [1.821, 4.228, 9.676], [9.613, 1.494, 14.474], [0.357, 5.102, 11.868], [0.59, 9.224, 10.959], [9.948, 10.167, 6.215], [8.339, 5.241, 7.55], [8.464, 3.611, 5.532], [7.557, 1.547, 9.155], [9.452, 1.956, 12.893], [0.131, 0.027, 11.812], [6.612, 1.64, 12.842], [4.161, 2.634, 6.717], [5.199, 0.071, 7.865], [8.218, 5.172, 5.931], [0.951, 0.298, 6.212], [2.693, 2.35, 6.045], [10.4, 7.28, 5.932], [2.547, 5.174, 7.475], [3.906, 0.121, 8.844], [9.847, 8.967, 10.001], [8.208, 7.57, 8.832], [5.4, 6.366, 7.398], [3.919, 6.022, 5.348], [6.625, 0.3, 8.573], [1.715, 1.569, 8.374], [2.86, 1.38, 10.914], [4.995, 1.237, 6.739], [9.597, 8.398, 8.563], [3.162, 4.442, 8.803], [3.12, 7.67, 7.276], [1.366, 6.71, 5.531], [7.214, 5.56, 11.483], [2.265, 4.38, 19.939], [1.737, 9.561, 24.648], [1.738, 6.063, 24.652], [8.04, 2.077, 20.596], [4.159, 4.01, 20.45], [1.736, 2.561, 24.648], [4.864, 2.195, 17.461], [7.981, 6.27, 20.288], [6.462, 0.815, 20.406], [10.282, 7.669, 18.988], [10.401, 4.538, 18.924], [3.866, 3.66, 16.009], [3.186, 2.133, 18.893], [4.142, 4.313, 22.638], [10.482, 9.536, 21.07], [9.392, 4.319, 22.637], [2.888, 7.812, 24.224], [5.66, 9.569, 21.085], [3.543, 9.553, 19.479], [9.396, 7.811, 22.639], [0.683, 1.363, 14.882], [2.885, 0.812, 24.221], [6.663, 0.814, 22.835], [1.176, 6.257, 19.396], [0.302, 9.561, 23.118], [5.553, 6.063, 23.123], [4.436, 8.046, 20.367], [9.139, 8.078, 20.489], [9.389, 0.818, 22.636], [1.417, 4.313, 22.834], [9.428, 9.565, 24.586], [9.426, 2.566, 24.588], [3.682, 6.777, 15.63], [9.43, 6.063, 24.594], [5.689, 0.86, 18.634], [10.468, 6.013, 21.044], [2.505, 0.1, 18.327], [9.123, 4.447, 20.511], [6.667, 4.314, 22.832], [1.741, 6.088, 17.346], [0.94, 0.785, 19.266], [2.4, 8.462, 14.255], [4.138, 0.813, 22.638], [6.989, 6.063, 24.651], [4.179, 9.564, 24.596], [5.215, 5.778, 20.782], [6.89, 1.862, 14.86], [8.134, 0.814, 24.22], [2.749, 7.062, 20.096], [4.179, 6.06, 24.592], [8.139, 7.812, 24.222], [1.422, 7.812, 22.832], [2.885, 4.311, 24.222], [6.986, 2.565, 24.649], [6.669, 7.812, 22.834], [5.549, 2.564, 23.122], [6.988, 9.562, 24.649], [9.654, 0.827, 20.413], [0.094, 2.721, 20.901], [5.55, 9.562, 23.123], [7.835, 4.242, 18.864], [8.177, 9.908, 19.988], [0.3, 2.563, 23.119], [6.208, 5.781, 16.861], [8.136, 4.314, 24.222], [1.414, 0.812, 22.832], [1.204, 2.871, 19.074], [0.302, 6.064, 23.122], [5.348, 2.488, 21.02], [6.36, 5.75, 18.988], [4.144, 7.818, 22.641], [4.176, 2.562, 24.59], [8.62, 3.3, 17.388], [8.936, 2.667, 15.406], [1.235, 3.256, 17.016], [6.93, 2.652, 17.017], [7.28, 9.351, 11.905], [3.504, 7.081, 11.824], [2.273, 2.386, 15.292], [3.01, 1.193, 16.582], [5.703, 7.603, 18.915], [5.166, 5.033, 15.519], [0.648, 4.992, 16.164], [3.205, 1.85, 13.689], [9.562, 2.055, 18.363], [7.117, 8.972, 16.706], [6.288, 3.794, 14.786], [9.333, 4.918, 16.505], [1.44, 4.098, 14.708], [5.195, 8.796, 13.724], [1.85, 9.111, 17.086], [0.533, 6.727, 15.248], [4.013, 7.514, 13.657], [2.013, 7.691, 15.928], [5.439, 1.083, 15.812], [5.085, 4.103, 18.674]]}, "structure_after_r2SCAN": {"cell_angstrom": [10.5, 10.5, 30.0], "elements": "O Si O Si O O O Si Si Si Si O O O O O O O Si O O O O O O O O Si Si O O O Si Si Si Si O O O O O Si O Si Si O O Si O O O Si Si Si O O Si O O O O O O O O O O Si Si O O Si O O O O Hf O Hf O Hf O O O O O O O Hf O O O O Hf O Hf Hf Hf Hf Hf O O O O O O O O Hf Hf O O O O O O O O Hf Hf O O Hf O Hf O O Hf O Hf O Hf O O Hf O Hf O Hf Hf O Hf O O Ta O O O Cs O Ta O O Ta Ta O O Cs O O O O O O Ta Ta O O", "tags": "111000110111011110001100110111010010110011110001111000000001000001000001122112111111121221121221221122221211112111222112122222222112112122121122111111111111111111111111", "positions_angstrom": [[8.518, 6.309, 11.979], [3.2, 2.237, 12.148], [6.598, 2.394, 10.14], [8.991, 2.382, 6.451], [5.299, 9.043, 7.35], [9.316, 6.219, 5.365], [8.172, -0.133, 14.418], [9.814, 1.367, 11.396], [4.609, 7.704, 7.933], [1.138, 3.884, 11.111], [6.234, 2.631, 11.729], [1.789, 9.648, 9.917], [9.418, 9.768, 7.713], [0.138, 2.635, 10.847], [7.305, 5.161, 9.888], [4.696, 5.384, 13.719], [4.173, 5.255, 9.764], [3.86, 3.095, 8.239], [1.38, 1.75, 6.81], [6.755, 5.609, 5.358], [2.288, 3.552, 12.159], [4.68, 7.754, 9.546], [10.026, 8.776, 5.364], [5.055, 3.831, 6.099], [4.645, 2.837, 11.812], [8.744, 1.044, 10.182], [8.08, 2.36, 7.805], [4.509, 6.567, 10.651], [10.059, 6.35, 11.349], [0.478, 7.704, 11.66], [10.437, 7.407, 7.563], [7.007, 4.019, 12.166], [5.292, 5.45, 6.031], [2.692, 6.386, 6.382], [2.503, 0.584, 9.473], [8.342, 5.941, 8.991], [5.898, 6.426, 11.502], [9.804, 5.958, 9.774], [0.071, 2.704, 6.724], [8.96, 0.892, 5.747], [1.824, 4.203, 9.684], [9.336, 0.987, 14.351], [0.399, 5.102, 11.873], [0.593, 9.186, 10.93], [9.948, 10.167, 6.215], [8.339, 5.241, 7.55], [8.464, 3.611, 5.532], [7.553, 1.542, 9.147], [9.278, 1.716, 12.869], [0.188, 0.013, 11.752], [6.552, 1.4, 12.69], [4.161, 2.634, 6.717], [5.199, 0.071, 7.865], [8.218, 5.172, 5.931], [0.951, 0.298, 6.212], [2.693, 2.35, 6.045], [10.4, 7.28, 5.932], [2.547, 5.174, 7.475], [3.906, 0.121, 8.844], [9.822, 8.959, 10.001], [8.208, 7.57, 8.832], [5.4, 6.366, 7.398], [3.919, 6.022, 5.348], [6.625, 0.3, 8.573], [1.715, 1.569, 8.374], [2.755, 1.328, 10.873], [4.995, 1.237, 6.739], [9.597, 8.398, 8.563], [3.162, 4.442, 8.803], [3.12, 7.67, 7.276], [1.366, 6.71, 5.531], [7.191, 5.45, 11.485], [1.675, 3.689, 19.761], [1.178, 8.727, 24.456], [1.179, 5.229, 24.461], [7.5, 1.206, 20.37], [3.572, 3.146, 20.233], [1.176, 1.726, 24.457], [4.516, 1.543, 17.258], [7.402, 5.503, 20.174], [5.904, -0.011, 20.22], [9.65, 6.841, 18.776], [9.773, 3.731, 18.713], [3.479, 3.097, 15.876], [2.697, 1.505, 18.911], [3.583, 3.479, 22.447], [9.925, 8.724, 20.862], [8.832, 3.485, 22.446], [2.328, 6.978, 24.032], [5.21, 8.712, 20.898], [2.945, 8.883, 19.675], [8.836, 6.977, 22.448], [0.379, 0.714, 14.778], [2.325, -0.023, 24.03], [6.103, -0.02, 22.644], [0.618, 5.502, 19.199], [-0.258, 8.727, 22.927], [4.993, 5.229, 22.932], [3.861, 7.239, 20.254], [8.562, 7.307, 20.295], [8.829, -0.016, 22.444], [0.858, 3.479, 22.642], [8.869, 8.731, 24.395], [8.867, 1.731, 24.397], [3.387, 6.215, 15.61], [8.87, 5.229, 24.403], [5.014, 0.054, 18.432], [9.92, 5.196, 20.846], [2.225, -0.519, 18.359], [8.565, 3.681, 20.379], [6.107, 3.48, 22.641], [1.283, 5.428, 17.17], [0.501, 0.045, 19.071], [2.178, 7.978, 14.269], [3.579, -0.022, 22.447], [6.43, 5.228, 24.46], [3.62, 8.73, 24.405], [4.61, 4.983, 20.606], [6.614, 1.339, 14.753], [7.574, -0.021, 24.029], [2.128, 6.393, 19.87], [3.62, 5.226, 24.4], [7.579, 6.978, 24.031], [0.862, 6.978, 22.641], [2.325, 3.476, 24.031], [6.426, 1.731, 24.458], [6.11, 6.977, 22.643], [4.989, 1.73, 22.931], [6.428, 8.727, 24.458], [9.145, 0.02, 20.195], [-0.456, 1.929, 20.702], [4.99, 8.728, 22.932], [7.273, 3.466, 18.775], [7.649, 9.113, 19.716], [-0.26, 1.729, 22.928], [5.807, 5.102, 16.747], [7.577, 3.479, 24.03], [0.854, -0.022, 22.64], [0.669, 2.135, 18.893], [-0.258, 5.23, 22.931], [4.818, 1.662, 20.824], [5.807, 5.018, 18.881], [3.585, 6.984, 22.45], [3.616, 1.728, 24.399], [8.27, 2.714, 17.316], [8.649, 2.076, 15.366], [0.838, 2.698, 16.847], [6.571, 1.99, 16.865], [7.076, 9.201, 11.774], [3.43, 6.999, 11.758], [1.895, 1.825, 15.224], [2.658, 0.632, 16.51], [5.078, 6.84, 18.74], [4.774, 4.444, 15.371], [0.192, 4.43, 15.899], [2.917, 1.529, 13.581], [9.122, 1.313, 18.16], [6.649, 8.362, 16.614], [5.935, 3.242, 14.632], [8.906, 4.362, 16.362], [0.967, 3.44, 14.502], [5.121, 8.238, 13.923], [1.626, 8.46, 17.079], [0.222, 6.173, 15.049], [3.816, 7.098, 13.672], [1.707, 7.082, 15.875], [5.084, 0.535, 15.549], [4.588, 3.35, 18.506]]}, "run_times": ["melt and quench of 2 cells with the learned potential PET-MAD, 64 runs (168 atoms): 2,110 to 6,771 s each on 4 vCPUs (AMD EPYC, Intel Xeon).", "r²SCAN relaxation, 128 runs (168 atoms): 144 to 1,174 s each on 16 vCPUs (AMD EPYC, Intel Xeon).", "HSE06 single point, 4 runs (168 atoms): 467 to 1,101 s each on 16 vCPUs (AMD EPYC)."]}